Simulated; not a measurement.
{"formula": "Na2CuCdF6", "space_group": "P2_1/c", "property": "magnetic ground state among collinear orders", "method": {"name": "r²SCAN+U (U = 3 eV on Cu)", "program": "dft", "known_error": "It can choose the wrong order, or give one to a crystal that really has none, and on three antiferromagnets of divalent Cu in our tests, r²SCAN with a U made the strongest coupling 1.3 to 1.9 times the measured one. Its competing phases and elements may have used any of our builds. Put on one zero, their energies agreed within 0.13 meV per atom in nine of ten, but about one magnetic run in fifty ended in another state."}, "notes": ["The moments are spins alone, and a site's is that within a sphere whose radius is about 0.4 of its atom's shortest bond.", "A label such as F1 counts that element's sites, in the structure's order.", "In our tests on five chlorides and bromides, the gap in r²SCAN with a U was up to 1.5 eV too narrow. We have tested no fluoride, whose gap may be several eV too narrow."], "caution": "Some of these results are doubtful; see the notes after them.", "values": {"magnetic_order": "antiferromagnetic", "kind_of_order_is_decided_in_this_method": true, "net_moment_μB_per_formula_unit": 0.0, "site_moments_μB": {"Cu": [0.81, -0.81], "F1": [0.04, -0.04], "F2": [0.04, -0.04]}, "list_of_orders": [{"order": "the ground state's order (spins opposed in all of the Cu–Cu pairs at 5.46 Å, half at 5.58 Å and all at 5.64 Å)", "energy_meV_per_magnetic_atom": -0.7}, {"order": "spins opposed in none of the Cu–Cu pairs at 5.46 Å, half at 5.58 Å and all at 5.64 Å", "energy_meV_per_magnetic_atom": -0.6}, {"order": "spins opposed in all of the Cu–Cu pairs at 5.46 Å, none at 5.58 Å and none at 5.64 Å", "energy_meV_per_magnetic_atom": -0.1}, {"order": "spins opposed in all of the Cu–Cu pairs at 5.46 Å, half at 5.58 Å and none at 5.64 Å", "energy_meV_per_magnetic_atom": -0.1}, {"order": "parallel spins", "energy_meV_per_magnetic_atom": 0}]}, "structure": {"cell": {"a": 5.457, "b": 5.643, "c": 9.638, "beta": 120.93}, "sites": [["Na", "4e", 0.2145, 0.0628, 0.7393], ["Cu", "2a", 0, 0, 0], ["Cd", "2d", 0.5, 0, 0.5], ["F", "4e", 0.1069, 0.2148, 0.4343], ["F", "4e", 0.205, 0.6852, 0.4238], ["F", "4e", 0.3876, 0.0647, 0.2518]], "relaxed_in": "r²SCAN+U (U = 3 eV on Cu)", "starting_structure": "a calculated one from the Alexandria database"}, "ground_state": {"method": "r²SCAN+U", "program": "dft", "energy_above_hull_meV_per_atom": 33}, "notes_on_the_results": {"notes": ["By their coarse meshes of k-points, the list's energies can be several meV off.", "The lowest orders that were compared lie within 1 meV per magnetic atom of each other, so in this method the crystal would order only below about 10 K, if at all, unless other pairs of spins couple more strongly.", "Spins are opposed in all of the Cu–Cu pairs at 5.46 Å and in half at 5.58 Å. The spins form alternating (1 1 −1) layers, 3.9 Å apart.", "This is the lowest state found from nine collinear starts. The list's distances and energies, per Cu, are from rougher runs with fewer k-points, on the structure relaxed from parallel spins. With the full k-points, and relaxed only where that promised a gain, this state lies 0.7 meV per Cu below parallel spins. Relaxing this order promised next to no gain, so its structure is the one to which the parallel start relaxed. The list leaves out further states, from −0.1 up.", "The electrons with a U may settle in several states, and this is the lowest that a search found in this cell."]}}